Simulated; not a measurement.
{"formula": "Na2OsF6", "space_group": "P-31m", "property": "band gap", "method": {"name": "HSE06, without phonons or spin–orbit coupling", "program": "dft", "known_error": "In our one test on a magnet of a 4d or 5d metal HSE06's gap was about 2 eV wider than the measured one, and in 44 magnetic insulators of 3d metals it missed by 0.7 eV on average."}, "notes": ["Whether the gap is direct is judged in the zone of the magnetic cell, which is twice as large as the crystal's primitive cell and folds its bands.", "Spin–orbit coupling, which is left out, may change this gap.", "The remaining notes are on the crystal's structure and ground state.", "The magnetic orders were compared without spin–orbit coupling, which is strong on Os, and can change which is lowest.", "r²SCAN can choose the wrong magnetic order, or give one to a crystal that really has none."], "caution": "The crystal's structure or ground state is in some doubt; see the notes after the results.", "values": {"band_gap_eV": 2.29, "gap_type": "direct", "least_direct_gap_eV": 2.29, "band_gap_with_spin_orbit_eV": null}, "structure": {"cell": {"a": 5.508, "c": 4.494}, "sites": [["Na", "2c", "1/3", "2/3", 0], ["Os", "1b", 0, 0, 0.5], ["F", "6k", 0.3001, 0, 0.2682]], "relaxed_in": "r²SCAN", "starting_structure": "a calculated one, made by putting other elements into a structure from the Materials Project or the Crystallography Open Database and relaxing it with the learned potential PET-OMat"}, "ground_state": {"method": "r²SCAN", "program": "dft", "energy_above_hull_meV_per_atom": 30, "band_gap_eV": 0.71, "band_gap_with_spin_orbit_eV": 0.4, "magnetic_order": "antiferromagnetic", "kind_of_order_is_decided_in_this_method": false}, "notes_on_the_results": {"notes": ["HSE06 with spin–orbit coupling isn't set up here for magnets. The change that the coupling makes in r²SCAN would leave a gap of 1.98 eV, but what it does to this partly filled shell there needn't hold in HSE06.", "The remaining notes are on the crystal's structure and ground state.", "The magnetic order is undecided, since the lowest states are too close to rank with confidence.", "The gap depends on the order: in r²SCAN and on the same k-points, another state, with a net moment of 2.0 μB per formula unit, has a gap that is 0.09 eV narrower.", "By the formula's charges, its Os has four 5d electrons, and in an octahedron spin–orbit coupling usually leaves such an ion with no moment (J = 0). So the real crystal may well have no moments on Os, and no order of them. In our tests K₂OsBr₆ and Ba₂YIrO₆ kept their moments even with the coupling, though both are really non-magnetic (Warzanowski et al., doi:10.1103/PhysRevB.108.125120, 2023; and Hammerath et al., arXiv:1707.06027, 2017)."]}, "run_times": {"this_property": ["HSE06 single point with band energies (18 atoms, 36 k-points, bands at 5 k-points, spin-polarised): 88 s on 16 vCPUs (Intel Xeon)."]}}